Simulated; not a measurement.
{"subject": "Diffusion of one Cu adatom on Al(111) with Mg in a quarter of its top layer", "series": ["Adatoms on Al(111) with Mg in a quarter of its top layer, in which the adatom changes", "Cu adatoms on Al(111), with a solute in a quarter of its top layer, in which the solute changes"], "substrate": "The cell has Al₆₀Mg₄ and one adatom, in 11.28 × 11.28 Å at 60°, and is 22.4 Å high. It was cut from the fcc crystal (a = 3.990 Å in r²SCAN+rVV10), with close-packed rows along x, and its lowest 32 atoms are held. The added element's arrangement is a chosen model, p(2×2), and wasn't compared with others, such as mixed, clustered or misfitted ones. The clean slab was relaxed in each semilocal method, also from one random shake, which found nothing lower by over 0.02 eV. No other reconstruction was tried, whatever the real face does.", "method": {"r²SCAN+rVV10": "Plane-wave PAW in the DFT code, with a cutoff of 450 eV (the middle of a smooth one), 3 × 3 k-points centred on Γ, Gaussian smearing of 0.15 eV extrapolated to zero, and a dipole correction. Sites and saddles were run without spin, unless a test of each found a lower magnetic state. Each site and saddle is converged to 0.03 eV/Å on DFT's own forces, and each saddle's DFT curvature along its path is negative or nearly zero, unless a doubt says otherwise. Forces had an SCF tolerance of 1e-6 eV an atom, which is looser than the default. Each energy had the default, and the program's search for lower electronic states.", "PBEsol": "Converged in the same way at its own lattice constant (+0.6%), with a cutoff of 420 eV. Its points began at r²SCAN+rVV10's, and it had no search of its own for other sites or paths.", "RPBE": "Converged in the same way at its own lattice constant (+1.9%), with a cutoff of 420 eV. Its points began at r²SCAN+rVV10's, and it had no search of its own for other sites or paths.", "search": "The learned potential PET-MAD-S v1.6.0, corrected to this case's 20 r²SCAN+rVV10 points, proposed the structures. From 9 unlike places it found 2 sites and traced 1 path between sites, and 5 exchanges with one surface atom, of which DFT followed the lowest if it came within about 0.6 eV of the hops. Every energy here is DFT's, but which sites a saddle joins, and the stability of each point in other directions, rest on that corrected potential.", "left_out": "The energies have no zero-point or thermal part, and no spin–orbit coupling. The cell is neutral, and the surface has no defects but those named."}, "known_errors": ["No measurement on a strained, capped, alloyed or partly covered metal was compared. Against 87 measured barriers on flat faces, mostly of metals, r²SCAN+rVV10's median error is 26% (0.08 eV), more often too high than too low, which misses our mark of 20%. Between cases that share an adatom or a substrate and differ by over 0.1 eV, it has the right order in 169 of 186 pairs, with a mean error of 47% of the mean difference. The measurements have errors too, and those of different laboratories sometimes differ severalfold. On the 67 that all three have, the median errors are 25% in r²SCAN+rVV10, 26% in PBEsol and 19% in RPBE.", "Against 26 measured adsorption energies of metal atoms, nearly all on metals, r²SCAN+rVV10's median error is 26% (0.53 eV; always guessing the measured median gives 15%), and it binds too strongly in 21. That misses our mark of 10%.", "A harder search from other starts, begun on another potential, was made for 24 random cases of this sort. It changed none of 31 barriers by over 0.03 eV, and 2 more had a value in only one of the searches. Rearranged structures are only met by chance, and it met one over 0.1 eV below the usual search's lowest in 1 of those cases. In one its lowest site was 1.6 eV (20%) higher.", "In 15 random cases on flat metals, two more layers with a finer k-mesh and more vacuum changed barriers by a mean of 0.01 eV (2% of their mean size) and at most 0.03 eV, and adsorption energies by a mean of 0.04 eV (1% or less of their mean size) and at most 0.14 eV. In 1 case the larger cell gave no barrier. In one more the two cells' lowest sites were unlike structures, 2.8 eV apart.", "In 11 random cases on flat metals, a wider cell changed barriers by a mean of 0.01 eV (3% of their mean size) and at most 0.07 eV, and adsorption energies by a mean of 0.04 eV (1% of their mean size) and at most 0.11 eV. In one more the two cells' lowest sites were unlike structures, 1.1 eV apart."], "meanings": "An adsorption energy is from the clean slab and the free atom, and is negative where the atom binds. A barrier for hopping is the highest saddle on the lowest route that was found from the adatom's lowest site to a copy of it, less that site's energy. A structure counts as rearranged, and not as a site, if an atom of the slab has left its place, or if the adatom lies over 2 Å below where it would touch the slab from above (by covalent radii). In an exchange the adatom takes a surface atom's place, and that atom becomes the adatom. Its barrier also counts from the lowest site.", "energies_eV": {"barrier for hopping, in the easiest direction": {"r²SCAN+rVV10": 0.679, "PBEsol": 0.634, "RPBE": 0.534}, "barrier for exchange with a surface atom": {"r²SCAN+rVV10": 0.333, "PBEsol": 0.328, "RPBE": 0.301}, "adsorption energy": {"r²SCAN+rVV10": -3.275, "PBEsol": -3.311, "RPBE": -2.534}}, "agreement_between_methods": ["The barrier for hopping spans 0.145 eV among these 3 methods, or 24% of their mean size.", "The adsorption energy spans 0.777 eV among these 3 methods, or 26% of their mean size.", "Of the easiest hop and exchange, exchange is lower in r²SCAN+rVV10, PBEsol and RPBE.", "They agree on the sign of each energy that more than one of them gives."], "rates_per_second": {"about": "At 25, 100, 250 and 400 °C, for crossing one copy of that saddle from the site that its barrier counts from, by transition-state theory with no tunnelling or recrossing. Every method takes r²SCAN+rVV10's prefactors, which treat the adatom alone, on a held slab, as a quantum harmonic oscillator. The prefactors haven't been checked against measurements, and an error of 0.1 eV in a barrier changes a rate 49-fold at 25 °C and 5.6-fold at 400 °C.", "hopping, in the easiest direction": {"prefactor": "3.8e12, 3.8e12, 3.7e12, 3.7e12 (from vibrations of 3.6, 3.7 and 5.0 THz at the site, and 3.6 and 5.0 THz across the saddle)", "r²SCAN+rVV10": "1.3e1, 2.5e3, 1.1e6, 3.1e7", "PBEsol": "7.3e1, 1.0e4, 2.9e6, 6.7e7", "RPBE": "3.6e3, 2.3e5, 2.7e7, 3.8e8", "fastest_over_slowest": "2.8e2, 91, 25, 12"}, "exchange with a surface atom": {"prefactor": "3.8e12, 3.8e12, 3.7e12, 3.7e12 (assumed to be that for hopping in the easiest direction, so these rates may be tenfold off or more)", "r²SCAN+rVV10": "8.9e6, 1.2e8, 2.3e9, 1.2e10", "PBEsol": "1.1e7, 1.4e8, 2.6e9, 1.3e10", "RPBE": "3.1e7, 3.2e8, 4.7e9, 2.1e10", "fastest_over_slowest": "3.5, 2.7, 2, 1.7"}}, "routes_in_r²SCAN+rVV10": {"barrier for hopping, in the easiest direction": "Routes of this height span the whole plane. On the corrected potential one of them has 2 moves, of 3.3 and 3.3 Å, and advances by (2.8, 4.9) Å.", "barrier for exchange with a surface atom": "On the corrected potential the Al atom that is pushed out ends 2.7 Å from where the adatom was."}, "sites_and_saddles_in_r²SCAN+rVV10": {"lowest site": {"place": "an hcp hollow (above an atom of the second layer)", "nearest_neighbours_A": "3 Al at 2.35", "height_over_the_clean_slab's_outermost_atom_A": 1.2, "most_displaced_atom_of_the_slab": "Mg, by 0.16 Å", "adatom's_Hirshfeld_moment_muB": 0.0, "change_in_the_work_function_eV": 0.04, "atoms_around_the_adatom_A": "Cu 0.00 0.00 0.00; Al 1.52 0.88 -1.56; Al -1.53 0.88 -1.56; Al 0.00 -1.76 -1.56; Mg 0.00 3.22 -1.05; Mg 2.79 -1.62 -1.04; Mg -2.79 -1.62 -1.05; Al 0.00 0.00 -3.80"}, "saddle of the hop": {"energy_over_the_lowest_site_eV": 0.679, "place": "0.4 Å from a bridge", "nearest_neighbours_A": "1 Al at 2.30, 1 Mg at 2.46", "height_over_the_clean_slab's_outermost_atom_A": 1.46, "most_displaced_atom_of_the_slab": "Al, by 0.27 Å", "adatom's_Hirshfeld_moment_muB": 0.0, "change_in_the_work_function_eV": 0.06, "adatom's_rough_share_of_the_motion_along_the_path": 0.93, "atoms_around_the_adatom_A": "Cu 0.00 0.00 0.00; Al 0.60 1.01 -1.97; Mg -0.94 -1.65 -1.57; Al -2.18 0.86 -1.56; Al 1.87 -1.47 -1.56; Al -0.86 3.38 -1.80; Al 3.37 0.92 -1.80; Mg 1.96 3.37 -1.40; Al -0.88 0.09 -4.08"}, "saddle of the exchange": {"energy_over_the_lowest_site_eV": 0.333, "nearest_neighbours_A": "1 Al at 2.29, 2 Al at 2.33", "height_over_the_clean_slab's_outermost_atom_A": 1.03, "most_displaced_atom_of_the_slab": "Al, by 1.24 Å, with its neighbours 1 Cu at 2.29, 2 Al at 2.57 Å", "adatom's_Hirshfeld_moment_muB": 0.0, "change_in_the_work_function_eV": 0.1, "adatom's_rough_share_of_the_motion_along_the_path": 0.06, "atoms_around_the_adatom_A": "Cu 0.00 0.00 0.00; Al 0.00 -2.26 -0.38; Al -1.54 1.03 -1.42; Al 1.54 1.03 -1.42; Mg -2.70 -1.51 -0.91; Mg 2.70 -1.51 -0.91; Mg 0.00 3.34 -0.84; Al 0.00 0.08 -3.62"}, "end of the exchange": {"nearest_neighbours_A": "1 Al at 2.47, 1 Al at 2.48, 2 Al at 2.58, 2 Al at 2.64, 2 Mg at 2.81", "height_over_the_clean_slab's_outermost_atom_A": -0.71, "most_displaced_atom_of_the_slab": "Al, by 2.06 Å, with its neighbours 1 Cu at 2.47, 2 Al at 2.70 Å", "place": "in the place of the atom that it pushed out", "adatom's_Hirshfeld_moment_muB": 0.0, "change_in_the_work_function_eV": 0.21, "atoms_around_the_adatom_A": "Cu 0.00 0.00 0.00; Al 0.00 -1.23 2.14; Al 0.00 1.46 -2.00; Al 1.41 -1.00 -1.91; Al -1.41 -1.00 -1.91; Al 1.38 2.23 0.32; Al -1.38 2.23 0.32; Mg 2.68 -0.25 0.82; Mg -2.68 -0.25 0.82; Al 1.41 -2.71 0.38; Al -1.41 -2.71 0.38; Al -2.83 1.41 -1.94; Al 2.83 1.41 -1.94; Al 0.00 -3.50 -1.93"}, "other site 1": {"energy_over_the_lowest_site_eV": 0.073, "place": "an fcc hollow (above no atom of the second layer)", "nearest_neighbours_A": "2 Al at 2.37, 1 Al at 2.38", "height_over_the_clean_slab's_outermost_atom_A": 1.27, "most_displaced_atom_of_the_slab": "Mg, by 0.13 Å", "adatom's_Hirshfeld_moment_muB": 0.0, "change_in_the_work_function_eV": 0.03, "atoms_around_the_adatom_A": "Cu 0.00 0.00 0.00; Al 1.50 -0.88 -1.62; Al -0.01 1.74 -1.62; Al -1.51 -0.87 -1.62; Mg 2.78 1.61 -1.14; Mg -0.01 -3.23 -1.15; Mg -2.80 1.61 -1.15"}}, "clean_surface": {"work_function_eV": {"r²SCAN+rVV10": 3.83, "PBEsol": 3.79, "RPBE": 3.63}}, "free_atom": {"moment_muB": {"r²SCAN+rVV10": 1.0, "PBEsol": 1.0, "RPBE": 1.0}}, "run_times": ["r²SCAN+rVV10 relaxation of a bulk metal in the DFT code (1 atoms): 7 s on 8 vCPUs (AMD EPYC).", "r²SCAN+rVV10 relaxation of a clean slab (64 atoms): 81 s on 16 vCPUs (AMD EPYC).", "search for sites and paths on the learned potential PET-MAD-S v1.6.0 (65 atoms): 262 s on 8 vCPUs (Intel Xeon).", "r²SCAN+rVV10 single points that steer the search in the DFT code, 3 runs (65 atoms): 14 to 16 s each on one H100.", "search for sites and paths on the learned potential PET-MAD-S v1.6.0, corrected to the DFT points so far, 2 runs (65 atoms): 437 to 908 s each on 8 vCPUs (Intel Xeon).", "r²SCAN+rVV10 points that settle a minimum, and its search for lower states, in the DFT code, 3 runs (65 atoms): 22 to 37 s each on one H100.", "r²SCAN+rVV10 points that settle a saddle, and its search for lower states, in the DFT code, 2 runs (65 atoms): 28 to 40 s each on one H100.", "r²SCAN+rVV10 single point of a clean slab, with the search for lower states, in the DFT code (64 atoms): 23 s on one H100.", "r²SCAN+rVV10 states of a free atom in the DFT code (1 atoms): 31 s on 8 vCPUs (AMD EPYC).", "r²SCAN+rVV10 single points for the adatom's vibrations in the DFT code, 2 runs (65 atoms): 18 to 19 s each on one H100.", "PBEsol relaxation of a bulk metal in the DFT code (1 atoms): 5 s on 8 vCPUs (AMD EPYC).", "PBEsol relaxation of a clean slab, 2 runs (64 atoms): 17 to 20 s each on one H100.", "PBEsol single point of a clean slab, with the search for lower states, in the DFT code (64 atoms): 12 s on one H100.", "PBEsol states of a free atom in the DFT code (1 atoms): 11 s on 8 vCPUs (AMD EPYC).", "PBEsol points that settle a minimum, and its search for lower states, in the DFT code, 2 runs (65 atoms): 20 to 23 s each on one H100.", "PBEsol points that settle a saddle, and its search for lower states, in the DFT code, 2 runs (65 atoms): 22 to 27 s each on one H100.", "RPBE relaxation of a bulk metal in the DFT code (1 atoms): 6 s on 8 vCPUs (AMD EPYC).", "RPBE relaxation of a clean slab, 2 runs (64 atoms): 13 to 21 s each on one H100.", "RPBE single point of a clean slab, with the search for lower states, in the DFT code (64 atoms): 13 s on one H100.", "RPBE states of a free atom in the DFT code (1 atoms): 11 s on 8 vCPUs (AMD EPYC).", "RPBE points that settle a minimum, and its search for lower states, in the DFT code, 2 runs (65 atoms): 20 to 45 s each on one H100.", "RPBE points that settle a saddle, and its search for lower states, in the DFT code, 2 runs (65 atoms): 26 to 36 s each on one H100."]}